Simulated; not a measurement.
{"molecule": "BrF3", "what": "The cross section and rate for the ionisation of bromine trifluoride by electrons, with its polarisability, in the gas", "formula": "BrF3", "about": "Each species is calculated as one molecule in vacuum, in its lowest form found. Molecules are chosen to fill series, and some have never been made.", "series": ["The ions of MF3, in the gas", "The ions of BrFₙ, in the gas"], "method": {"structure": "The lowest form found of the neutral, a singlet, from starts that the learned potential OrbMol-v2 proposed. It was relaxed in ωB97X-D3(BJ), in PySCF.", "cross_section": "The binary-encounter-Bethe (BEB) model of Kim and Rudd (Phys. Rev. A 50, 3954), a formula with no fitted constant, on the binding and kinetic energies of Hartree–Fock orbitals from PySCF 2.15.1. Those are in def2-TZVP. The level with the largest share (93%) of the orbital that ωB97X-D3(BJ)'s ion lacks is moved to ωB97M-V's vertical ionisation energy, as is any that lies above that, and the others keep Hartree–Fock's energies, which are often too deep. The rates depend strongly on those levels, so they're rougher than the peak. It's the total over all the ions that a collision gives, but leaves out excitation followed by autoionisation. Orbitals of like energies are listed together. Atoms beyond Ne have that basis uncontracted, and SBKJC core potentials, after Huo and Kim (Chem. Phys. Lett. 319, 576). Ionisation from those cores is left out.", "on_G₀W₀'s_levels": "The same sum, on ωB97X-D3(BJ)'s orbitals in that basis, with their binding energies from PySCF's G₀W₀ (density-fitted, by analytic continuation), and with no level moved. Each estimates a band of the photoelectron spectrum, without spin–orbit coupling, though beyond about 20 eV a real band often breaks up into satellites. Levels that DFT puts deeper than 40 eV only keep DFT's energies, and are marked so. A level's make-up is Löwdin's, in the free atoms' orbitals.", "dipole_and_polarisability": "ωB97M-V without its VV10 term, in PySCF, with all electrons in x2c-TZVPPall and diffuse functions. The polarisability is the electronic part alone, from the dipole in small static fields."}, "checks_against_measurements": ["On 13 measured peak cross sections of main-group molecules (etchants, CO2 and halides of Si, Ga, Ge and Sn), BEB on Hartree–Fock's levels is off by a mean of 1.54 Å² (20.6%), and it misses the limits that were set beforehand (20% in values, 50% in their differences, and 85% of those with the right sign). Its mean signed error is -9.8%, and its largest is 3.71 Å². Its differences between related molecules are 38% off, and 10 of the 11 that are clearly not zero have the right sign. On those 13, BEB on G₀W₀'s levels is off by 22.7%, and misses the limits too. On 7 more (alcohols, oxides of nitrogen and C2H2), which are too few to judge, the two are off by 12.5% and 20.6%, or 16.1% and 19.5% with a rough value for SiMe4.", "The rates, and the cross sections away from the peak, aren't checked.", "On 240 measured photoelectron bands up to 20 eV, of 50 small closed-shell molecules with no metal (matched in order), G₀W₀ is off by a mean of 0.24 eV (1.6%) and at most 1.0 eV, which passes the limit of 3% that was set beforehand. On 58 measured first bands of closed shells, many with heavy atoms, G₀W₀ is off by a mean of 0.15 eV (1.3%) and at most 0.5 eV, which passes the limit of 3% that was set beforehand. Radicals' aren't checked.", "On 16 measured polarisabilities (of hydrides, halides, three metallocenes and OsO4), ωB97M-V is off by a mean of 0.31 Å³ (3.6%), which passes the limit of 6% that was set beforehand, as do its trends. It had no case like this one, so this counts as unchecked."], "vertical_ionisation_energy_eV": {"ωB97M-V": 12.28, "PBE0-D3(BJ)": 12.1, "r²SCAN-D4": 11.76, "B2GP-PLYP-D3(BJ)": 12.17, "CCSD(T)": 12.29}, "Hartree–Fock_orbitals_[binding_eV,kinetic_eV,electrons]": [[13.5, 47.0, 2, "moved to the ionisation energy"], [15.1, 76.2, 2], [17.3, 87.2, 4], [17.9, 83.3, 2], [18.4, 77.8, 2], [19.6, 78.7, 2], [20.9, 61.6, 2], [20.9, 70.9, 2], [21.6, 69.2, 2], [30.9, 41.3, 2], [42.9, 102.1, 4], [45.8, 93.8, 2], [716.3, 1013.5, 6]], "BEB_cross_section_Å²": {"15 eV": 0.178, "20 eV": 0.791, "30 eV": 2.6, "50 eV": 4.69, "70 eV": 5.59, "100 eV": 6.0, "200 eV": 5.47, "500 eV": 3.59, "1000 eV": 2.28}, "its_peak": {"eV": 110, "Å²": 6.02}, "BEB_rate_coefficient_for_Maxwellian_electrons_m³_per_s": {"kT = 2 eV": {"value": 2.6e-17, "with_the_methods'_highest_and_lowest_ionisation_energies": [2.6e-17, 3.5e-17]}, "kT = 3 eV": {"value": 3.3e-16, "with_the_methods'_highest_and_lowest_ionisation_energies": [3.3e-16, 3.9e-16]}, "kT = 5 eV": {"value": 3.3e-15, "with_the_methods'_highest_and_lowest_ionisation_energies": [3.3e-15, 3.6e-15]}, "kT = 10 eV": {"value": 2.5e-14, "with_the_methods'_highest_and_lowest_ionisation_energies": [2.5e-14, 2.6e-14]}}, "on_G₀W₀'s_levels": {"G₀W₀_levels_[binding_eV,kinetic_eV,electrons,make-up]": [[12.3, 58.3, 2, "55% Br 4p, 44% F 2p"], [14.0, 83.0, 2, "84% F 2p"], [14.7, 91.4, 2, "100% F 2p"], [15.2, 84.5, 4, "98% F 2p"], [15.8, 80.2, 2, "89% F 2p"], [16.9, 80.9, 2, "97% F 2p"], [18.2, 58.3, 2, "66% F 2p, 33% Br 4p"], [19.2, 64.1, 4, "65% F 2p, 26% Br 4p"], [27.4, 48.4, 2, "61% Br 4s, 23% F 2s"], [36.7, 102.0, 4, "90% F 2s"], [39.3, 87.5, 2, "76% F 2s"], [674.4, 1012.9, 6, "100% F 1s", "DFT's"]], "BEB_cross_section_Å²": {"15 eV": 0.19, "20 eV": 1.24, "30 eV": 3.43, "50 eV": 5.78, "70 eV": 6.74, "100 eV": 7.12, "200 eV": 6.39, "500 eV": 4.14, "1000 eV": 2.62}, "its_peak": {"eV": 105, "Å²": 7.13}, "BEB_rate_coefficient_for_Maxwellian_electrons_m³_per_s": {"kT = 2 eV": 3.4e-17, "kT = 3 eV": 4.6e-16, "kT = 5 eV": 4.5e-15, "kT = 10 eV": 3.3e-14}, "agreement": "Its first level, at 12.32 eV, is within 1% of ωB97M-V's vertical ionisation energy. Its peak is 18% above that on Hartree–Fock's levels, and its rate at kT = 3 eV is 39% above theirs."}, "in_ωB97M-V": {"dipole_moment_D": 1.41, "mean_polarisability_Å³": 4.71}, "atoms_in_ωB97X-D3(BJ)_Å": "Br 0.000 0.000 0.000; F 0.233 -1.414 -1.100; F -0.204 1.571 0.870; F 0.183 0.962 -1.416", "run_times": ["ωB97X-D3(BJ) relaxations of a neutral species, with its vibrations, and its single points in four functionals and with spin–orbit coupling, and its ions at that structure, its Hartree–Fock orbitals and its dipole in small fields, in PySCF (4 atoms): 161 s on 4 vCPUs (AMD EPYC).", "ωB97X-D3(BJ) single points of a neutral and its cation, with the neutral's Hartree–Fock orbitals and G0W0 levels, in PySCF (4 atoms): 30 s on 4 vCPUs (AMD EPYC)."]}